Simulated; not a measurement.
{"formula": "VRuRhIr", "space_group": "Pmmm", "property": "Mössbauer parameters", "of": {"nucleus": "193Ir"}, "method": {"name": "r²SCAN", "program": "dft", "known_error": "These runs use's own PAW data, which differ from the ground state's."}, "notes": ["Spin–orbit coupling is left out, which can move the gradients at and beside Ir. In our tests it moved some heavy elements' by next to nothing, and Bi's in Bi₂Se₃ by over half."], "structure": {"cell": {"a": 3.775, "b": 3.784, "c": 3.794}, "sites": [["V", "1a", 0, 0, 0], ["Ru", "1f", 0.5, 0.5, 0], ["Rh", "1g", 0, 0.5, 0.5], ["Ir", "1d", 0.5, 0, 0.5]], "relaxed_in": "r²SCAN", "starting_structure": "a calculated one from the Alexandria database"}, "values": {"sites": {"Ir": {"isomer_shift_mm_per_s": 1.31, "quadrupole_splitting_mm_per_s": -0.51, "Vzz_1e21_V_per_m2": -3.32, "asymmetry": 0.13, "Vzz_axis": "along b"}}}, "ground_state": {"method": "r²SCAN", "program": "dft", "energy_above_hull_meV_per_atom": 15, "magnetic_order": "none"}, "notes_on_the_results": {"notes": ["The parameters are for atoms at rest. Velocities are for the γ ray of 73 keV. The splitting has the sign of eQVzz, for the ground level's tabulated quadrupole moment Q of +751 mb (Stone, IAEA, INDC(NDS)-0833, 2021).", "By Löwdin's projections in the DFT code, Ir's d orbitals hold 7.87 electrons, and dxy + dx²−y² − (dxz + dyz)/2 − dz² is +0.03, with z along the axis of Vzz. These counts move charge from anions to cations, so they compare only between sites with like neighbours, and to about 0.03 electron. A positive imbalance makes Vzz more positive, but uneven p orbitals, which aren't counted, often outweigh it.", "The isomer shift is against Ir metal, from the density at the nucleus by a straight line that is fitted to the measured shifts of 7 sites. So few sites make the known error itself unsure, and five of them are complex ions, which we calculated in salts of our own choice."]}, "run_times": {"this_property": ["r²SCAN single point with electric field gradients (4 atoms, 18,522 k-points): 2.4 min on 4 vCPUs (Intel Xeon).", "r²SCAN single point with electric field gradients on a coarser k-mesh as a check (4 atoms, 6,750 k-points): 36 s on 4 vCPUs (Intel Xeon).", "r²SCAN single point (4 atoms, 3,920 k-points): 45 s on 4 vCPUs (AMD EPYC).", "Together these used 15 vCPU-minutes."]}}